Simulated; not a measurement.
{"formula": "Mg3ZnO4", "space_group": "Cmmm", "property": "point defect", "of": {"defect": "Al on Zn's site"}, "method": {"name": "r²SCAN supercell at one k-point, searched from several starting structures in PBEsol, corrected for its size, and set against HSE06's band edges", "program": "VASP 6.6.1, with our DFT code for the band edges and the permittivity, and pydefect 0.10.1 for the correction"}, "notes": ["Charges from +1 to −1 were calculated, in a supercell of 96 atoms whose images lie 10.3 Å apart. There, at one mean-value k-point, away from Γ, VASP relaxed nine defect structures with PBEsol, and then, with r²SCAN, the best at each charge that the defect held. A relaxation stops, often at its first step in the second functional, once it is predicted to gain under 4 meV more in the first or 8 meV in the second, and that gain is counted. One that runs out of steps may have up to 50 meV left. The size correction (after Kumagai and Oba) uses a static permittivity of 12.0 to 12.8 by axis.", "The remaining notes are on the crystal's structure and ground state.", "The gap in r²SCAN is typically 20 to 30% too narrow, by our tests."], "caution": "Some of these results are doubtful; see the notes after them.", "values": {"host_band_gap_eV": 5.29, "stable_charges": [1, 0], "transition_levels": [{"charges": "+1/0", "above_valence_band_eV": 5.26, "below_conduction_band_eV": 0.03, "kind": "shallow donor"}], "formation_energy_with_fermi_level_at_valence_band_top_eV": {"+1": -2.84, "0": 2.42}, "formation_energy_with_fermi_level_in_mid_gap_eV": -0.2, "growth_for_these_energies": {"favours_the_defect": "most", "chemical_potentials_from_elements_at_0_K_eV": {"Al": -3.59, "Zn": 0.0}, "in_equilibrium_with": ["the phases into which the crystal would decompose, in its place", "elemental Zn", "solid ZnO from the Materials Project", "solid ZnAl₂O₄ from the Materials Project"]}}, "structure": {"cell": {"a": 5.965, "b": 8.44, "c": 2.987}, "sites": [["Mg", "2a", 0, 0, 0], ["Mg", "4f", 0.25, 0.25, 0.5], ["Zn", "2b", 0.5, 0, 0], ["O", "4h", 0.2452, 0, 0.5], ["O", "4i", 0, 0.2473, 0]], "relaxed_in": "r²SCAN", "starting_structure": "a calculated one from the Alexandria database"}, "ground_state": {"method": "r²SCAN", "program": "our DFT code", "energy_above_hull_meV_per_atom": 24, "magnetic_order": "none"}, "notes_on_the_results": {"notes": ["Aligned by the mean electrostatic potential, HSE06's valence-band top lies 0.94 eV below r²SCAN's, and its conduction-band bottom 0.16 eV above r²SCAN's, whose gap is 4.19 eV with the supercell's settings. Unless it is said below, a deep level stays put while those edges move, so its depth changes by that edge's shift.", "The level (+1/0) is shallow: no deeper state of its electron was found by a search that began in PBEsol, and a hydrogen-like model with a calculated band mass of 0.33 free-electron masses binds it by roughly 0.03 eV.", "At a charge of +1, it has 6 O at 1.98 Å, where Zn had 6 O at 2.13 Å.", "These energies put the crystal 24 meV per atom above its competing phases of other formulas, which is within the functional's error, so it is taken as level with them, which narrows the chemical potentials' range or fixes them.", "At a charge of −1 the extra electrons spread widely from each of the search's usual starting structures that settled in PBEsol, whose conduction band lies too low. So three distorted starting structures were relaxed again at a k-point where that band lies 1.10 eV higher. None gave a settled structure with those electrons localised in the gap. A DX centre isn't ruled out.", "O₂ is taken as no richer than at 1000 K and 1 bar, and all else is at 0 K. With the Fermi level less than 2.84 eV above the valence-band top its energy is below zero, so it would form until it had pushed the Fermi level back.", "Only the nearest neighbours are listed, so longer bonds may be left out. HSE06 often makes so wide a gap too narrow, by a few tenths of an eV or, in the widest, by over 2 eV, so levels may lie further from one edge or both than is given, and one just inside the true gap may be missed. The edges' error also passes into the formation energies of charged states, and of those with a shallow or localised carrier.", "Another form of this crystal is 1 meV per atom lower, so this one may be unstable to a distortion that this supercell can't hold."], "on_the_method": {"known_error": "Twenty donors' levels were 0.15 eV from measured ones on average, but the seven deeper than 0.1 eV were 0.4 off and the worst 1.4; formation energies were 0.5 eV off for Schottky and Frenkel pairs, nearly all in halides, and a like calculation of neutral oxygen vacancies was 0.8 eV off."}}, "run_times": {"this_property": ["Our DFT code, r²SCAN single point (8 atoms, 120 k-points): 3 s on 4 vCPUs (AMD EPYC).", "Our DFT code, HSE06 single point with band energies (8 atoms, 105 k-points, bands at 4 k-points): 17 s on 16 vCPUs (Intel Xeon).", "Our DFT code, r²SCAN single point with band energies (8 atoms, 250 k-points, bands at 4 k-points): 4 s on 4 vCPUs (AMD EPYC).", "Our DFT code, r²SCAN DFPT Γ-point phonons, permittivity and Born charges with their ground state (8 atoms, 120 k-points, further k-points of its own for the field's response): 10 s on 16 vCPUs (AMD EPYC).", "pydefect, finite-size charge corrections, 11 runs: 2 to 4 s each on 4 vCPUs (AMD EPYC), summing to 27 s.", "Its runs, timed or not, include those on the perfect crystal, and any on an element, but not those behind its hull of competing phases."]}}